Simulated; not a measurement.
{"formula": "Hf3ZrC2Sb2", "space_group": "P3m1", "property": "plasma frequency and Fermi velocity", "method": {"name": "r²SCAN", "program": "The DFT code and BoltzTraP2 26.3.1", "known_error": "In our tests on 28 metals, its plasma frequencies missed the measured ones by 13% in the median and were mostly too high, most of all in the magnets Fe and FeSn, at 1.7 and 2.6 times the measured."}, "notes": ["BoltzTraP2 interpolated the bands from 3526 irreducible k-points. The sums over the Fermi surface are at 300 K, without spin–orbit coupling. The plasma frequency is Drude's, unscreened. All electrons are taken to have one mean free path λ, which isn't calculated. Correlations that make electrons heavier are left out."], "values": {"plasma_frequency_eV": 5.0, "rms_fermi_velocity_1e5_m_per_s": 6.17, "resistivity_times_mean_free_path_1e-16_ohm_m2": 12.6, "lowest_plasma_frequency_eV": 3.81, "highest_plasma_frequency_eV": 5.49, "resistivity_times_mean_free_path_along_best_axis_1e-16_ohm_m2": 10.5, "resistivity_times_mean_free_path_along_worst_axis_1e-16_ohm_m2": 21.4}, "structure": {"cell": {"a": 3.429, "c": 13.759}, "sites": [["Hf", "1a", 0, 0, 0], ["Hf", "1a", 0, 0, 0.3238], ["Hf", "1b", "1/3", "2/3", 0.4971], ["Zr", "1b", "1/3", "2/3", 0.8244], ["C", "1c", "2/3", "1/3", 0.4103], ["C", "1c", "2/3", "1/3", 0.9158], ["Sb", "1a", 0, 0, 0.6593], ["Sb", "1b", "1/3", "2/3", 0.1621]], "relaxed_in": "r²SCAN", "starting_structure": "a calculated one from the Open Quantum Materials Database"}, "ground_state": {"method": "r²SCAN", "program": "dft", "energy_above_hull_meV_per_atom": 56, "magnetic_order": "none"}, "notes_on_the_results": {"notes": ["The plasma frequency is 5.49 eV in the ab plane and 3.81 along c, with a root mean square of 5.00. On their own k-mesh, these sums have 0.44 states per eV and atom at the Fermi level.", "The resistivity times λ is 10.5 × 10⁻¹⁶ Ω m² in the ab plane and 21.4 along c, with a harmonic mean of 12.6."]}, "run_times": {"this_property": ["r²SCAN single point with band energies (8 atoms, 432 k-points, bands at 88 k-points): 24 s on 4 vCPUs (AMD EPYC).", "r²SCAN single point with band energies, 9 runs (8 atoms, 432 k-points): from 16 s (bands at 180 k-points) to 45 s (bands at 1,763 k-points) on 16 vCPUs (AMD EPYC), summing to 4.0 min.", "BoltzTraP2, band interpolation and Boltzmann transport, 4 runs (8 atoms, 7 bands): from 7 s (423 irreducible k-points) to 14 s (1,320 irreducible k-points) on 4 vCPUs (AMD EPYC), summing to 40 s.", "BoltzTraP2, band interpolation and Boltzmann transport (8 atoms, 7 bands, 3,526 irreducible k-points): 50 s on 32 vCPUs (AMD EPYC).", "Together these used 94 vCPU-minutes."]}}